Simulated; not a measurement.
{"formula": "Ca3AgZn", "space_group": "P2_1/m", "property": "Bader charges", "method": {"name": "r²SCAN, with Bader's analysis of the density", "program": "our DFT code", "known_error": "In our tests on over 100 crystals, our DFT code's and VASP's mean charges of an element differed by 0.01 e in the median, and by about 0.3 e at most, in perchlorates, where our DFT code's match a calculation with all the electrons."}, "notes": ["Sites are numbered by element in the order of the structure's list, and are given only where an element's atoms differ by 0.05 e or more.", "A Bader charge is not an oxidation state: in a salt it's usually smaller, and in an alloy it also counts how the atoms share the space.", "Our own script averages the atoms' charges, and gives any maximum of the density on a bond between two like atoms of a non-metal or metalloid to those atoms.", "Electrons between the atoms, as in an electride, count as an atom's unless the density has a maximum there."], "values": {"mean_charges_e": {"Ca": 1.25, "Ag": -2.39, "Zn": -1.37}, "charges_of_unlike_sites_e": {"Ca1": 1.27, "Ca2": 1.17, "Ca3": 1.32}, "mean_basin_volumes_Å3": {"Ca": 18.3, "Ag": 55.2, "Zn": 35.9}}, "structure": {"cell": {"a": 8.356, "b": 4.249, "c": 8.759, "beta": 110.21}, "sites": [["Ca", "2e", 0.0863, 0.25, 0.223], ["Ca", "2e", 0.3124, 0.25, 0.927], ["Ca", "2e", 0.6409, 0.25, 0.4117], ["Ag", "2e", 0.6381, 0.25, 0.7994], ["Zn", "2e", 0.0526, 0.25, 0.5748]], "relaxed_in": "r²SCAN", "starting_structure": "a calculated one from the Alexandria database"}, "ground_state": {"method": "r²SCAN", "program": "our DFT code", "energy_above_hull_meV_per_atom": 13, "magnetic_order": "none"}, "run_times": {"this_property": ["Our DFT code, r²SCAN single point with Bader charges (10 atoms, 300 k-points): 14 s on 16 vCPUs (AMD EPYC)."]}}